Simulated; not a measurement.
{"formula": "Cd0.743Ge0.257Te", "space_group": "F-43m", "property": "random alloy", "of": {"alloy": "Cd1-xGexTe", "x": 0.257}, "method": {"name": "r²SCAN+rVV10 on a special quasirandom cell of 70 atoms, at 0 K and without the entropy of mixing; the gap is HSE06's without spin–orbit coupling, self-consistent on one k-point, plus what a dense mesh adds in the end members, and with degenerate band edges averaged", "program": "The DFT code, and icet 4.0 for the arrangement", "known_error": "In our tests on 14 alloys of tetrahedral semiconductors, the gap (with spin–orbit coupling, where that was calculated) was on average 0.2 eV narrower than the measured one (mostly at low temperature); and six alloys' interaction parameters lay on average 0.03 eV from those fitted to phase diagrams, usually above."}, "notes": ["The distances are means over each shared site's 4 nearest atoms in the structure that is given, and leave out any bond that the cell has formed since.", "The formation energy is relative to hcp Cd, diamond Ge and trigonal Te.", "Our list of phases has no other structure of this formula, so none was compared."], "caution": "Some of these results are doubtful; see the notes after them.", "structure": {"cell": {"a": 6.454}, "sites": [[{"Cd": 0.743, "Ge": 0.257}, "4a", 0, 0, 0], ["Te", "4c", 0.25, 0.25, 0.25]], "relaxed_in": "r²SCAN+rVV10", "starting_structure": "one between the relaxed CdTe and GeTe, both begun in the structure of CdTe, which is a measured one from the Crystallography Open Database"}, "values": {"band_gap_eV": 1.45, "band_gap_with_spin_orbit_eV": null, "gap_type": null, "bowing_at_this_x_eV": null, "end_members_gaps_in_this_structure_eV": {"CdTe": 1.57}, "mixing_energy_meV_per_atom": -10.3, "interaction_parameter_eV_per_shared_site": -0.108, "formation_energy_eV_per_atom": -0.311, "density_g_per_cm3": 5.69, "volume_Å3_per_atom": 33.53, "volume_above_vegards_law_percent": -4.6, "mean_lengths_of_the_given_structures_bonds_Å": {"Cd–Te": 2.84, "Ge–Te": 2.85}}, "ground_state": {"method": "r²SCAN+rVV10", "program": "dft", "energy_above_hull_meV_per_atom": 90}, "notes_on_the_results": {"notes": ["The cell didn't keep the structure that is given, since its atoms moved up to 1.1 Å from their sites, so its values are those of a distorted form.", "The valence top has only 9% of its weight at Γ and the conduction bottom has only 36% of its weight at Γ, unlike an end member's, so the gap counts as neither direct nor indirect. It may be narrower in a larger cell.", "The gap with spin–orbit coupling has no value, since the valence top's levels lie 0.19 eV apart in this cell, and the coupling moves them differently. Taken as it stands, the coupling's change of −0.09 eV would give 1.36 eV.", "The bowing has no value, since GeTe has no gap in this structure.", "Among measured and predicted phases the hull is of CdTe (F-43m) and GeTe (R-3m), and lies 100 meV per atom below the end members in this structure, from which the mixing energy is taken.", "The structure is the supercell's average, in CdTe's symmetry, and the atoms lie up to 1.10 Å from its sites. A learned potential took the relaxation's first steps, and DFT finished it."]}, "run_times": {"this_property": ["r²SCAN+rVV10 single point, 9 runs (2 atoms): from 3 s (5×5×5 k-mesh) to 12 s (280 k-points) on 4 vCPUs, summing to 62 s.", "r²SCAN+rVV10 relaxation, 6 runs (2 atoms): from 5 s (5×5×5 k-mesh, 5 steps) to 11 s (14×14×14 k-mesh, 4 steps) on 4 vCPUs, summing to 49 s.", "r²SCAN+rVV10 relaxation (70 atoms, 2×2×2 k-mesh, 8 steps): 5.4 min on 16 vCPUs (AMD EPYC).", "r²SCAN+rVV10 single point with band energies, 7 runs (2 atoms): from 2 s (5×5×5 k-mesh, bands at 2 k-points) to 11 s (9×9×9 k-mesh, bands at 332 k-points) on 4 vCPUs, summing to 47 s.", "r²SCAN+rVV10 single point with band energies (70 atoms, 1 k-point, bands at 1 k-point): 25 s on 16 vCPUs (AMD EPYC).", "r²SCAN+rVV10+SOC single point with band energies, 3 runs (2 atoms): from 4 s (5×5×5 k-mesh, with a search for the band edges over many further k-points) to 11 s (35 k-points, bands at 3 k-points) on 4 vCPUs, summing to 21 s.", "r²SCAN+rVV10+SOC single point with band energies (70 atoms, 1 k-point, bands at 1 k-point): 94 s on 16 vCPUs (AMD EPYC).", "The learned potential PET-MAD, first guess at the structure, which DFT may not use (2 atoms): 10 s on 4 vCPUs (AMD EPYC).", "The learned potential PET-MAD, relaxations of the shaken end members, with the choice of their supercell (70 atoms): 1.7 min on 4 vCPUs (Intel Xeon).", "HSE06 single point with band energies, 3 runs (2 atoms, bands at 3 k-points): from 10 s (35 k-points) to 17 s (6×6×6 k-mesh) on 16 vCPUs (AMD EPYC), summing to 42 s.", "icet and the learned potential PET-MAD, search for a special quasirandom structure, and its relaxation to start DFT from (70 atoms): 56 s on 4 vCPUs (Intel Xeon).", "HSE06 single point with unfolded bands (70 atoms, 1 k-point, bands at 1 k-point): 13 min on 32 vCPUs (AMD EPYC).", "Together these used 9.5 vCPU-hours.", "Of these, the runs added for a random alloy's supercell (methods run: r²SCAN+rVV10, a learned potential, HSE06, r²SCAN+rVV10+SOC) used 9.5 vCPU-hours.", "A calculation may also rest on runs that weren't added for it.", "Its runs, timed or not, include those on its pure end members."]}}